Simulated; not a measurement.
{"guest": "F", "face": "ScSi(010)", "about": "F in place of Sc, from the face inwards. That bears on whether it gathers at the face of a growing film of ScSi, or is buried in it. The face was cut from the crystal with a = 3.98, b = 9.87, c = 3.66 Å, with Sc outermost.", "method": "Plane-wave PAW DFT in VASP 6.6.1, with its usual datasets at 450 eV. rev-vdW-DF2 made the structures, from the proposals of the learned potential PET-MAD. RPBE, BEEF-vdW and r²SCAN+rVV10 are single points on those, with all lengths scaled to each one's own lattice. The face is an ideal one, in a small cell with no other defect, and energies are electronic unless they say otherwise. The slab is Sc24Si24, 12.5 Å thick with its lowest 16 atoms held, in a cell of 0.58 nm² by 26.1 Å. Its k-mesh is 3×3 for structures and 4×4 shifted for energies, which are extrapolated from a Gaussian smearing of 0.2 eV, and have a dipole correction. The slab's runs have no spin, and each state was tested for a magnet from one start in rev-vdW-DF2. Against rev-vdW-DF2's, lengths are +1.2% in RPBE, +0.1% in BEEF-vdW, +0.2% in r²SCAN+rVV10. The guest is counted from HF less ½ H2, in the gas, and the atom that it replaces from solid Sc, which needn't be in equilibrium with this compound.", "search": "One Sc atom was replaced in each of 3 of its planes. At each site, PET-MAD relaxed 32 starts up to 1.5 Å off the site, and DFT the lowest one or two that stayed within 2.4 Å of it and left the other atoms on theirs. Any structure in which whole planes of the film had slid was set aside, even if lower, since these values are for the unfaulted film. The guest may be lower between the atoms, on top of the face, or where a neighbour has filled the site, none of which is sought here, and nor is any barrier.", "known_errors": ["Our check against measurements, mostly quoted ones, had only lone atoms in pure metals, with no halogen and only two on a lattice site. It added the interstitials' zero-point energies. For the deepest H's energy against the enthalpy of solution in the bulk, in 14 cases (H), rev-vdW-DF2 was off by a mean 0.11 eV (24% of their mean size), and by 21% in the changes between them, which met our mark. The first figure is 42% in RPBE, 52% in BEEF-vdW and 23% in r²SCAN+rVV10. For the face's state against the deepest, beside the enthalpy of segregation, in 15 cases (C, S, Si and H), rev-vdW-DF2 was off by a mean 0.29 eV (23% of their mean size), and by 56% in the changes between them, which missed our mark. The first figure is 25% in RPBE, 25% in BEEF-vdW and 30% in r²SCAN+rVV10. Those on a lattice site were off by 0.70 eV (50%) and 0.75 eV (79%), against measurements that we had marked beforehand as weak.", "In random samples, the differences between a case's states and tops moved by a mean 0.01 eV (1% of their mean size) and at most 0.10 eV, in 174 cases, with two more k-points each way in rev-vdW-DF2. Lone atoms' formation energies then moved by a mean 0.01 eV (1% of their mean size) and at most 0.14 eV, in 171 cases. The Bader charges' grid wasn't tested.", "Our DFT code, a second code with its own datasets, differed on the energies between states and tops by a mean 0.02 eV (1% of their mean size) and at most 0.14 eV, in 122 cases, and in r²SCAN+rVV10 by a mean 0.02 eV (1% of their mean size) and at most 0.15 eV, in 122 cases. It didn't repeat the formation energies.", "On lattice sites, a larger slab moved those differences in rev-vdW-DF2 by a mean 0.11 eV (13% of their mean size) and at most 0.53 eV, in 18 cases, and the formation energies by a mean 0.09 eV (5% of their mean size) and at most 0.59 eV, in 20 cases.", "Between the atoms, a larger slab moved those differences in rev-vdW-DF2 by a mean 0.08 eV (4% of their mean size) and at most 0.37 eV, in 9 cases, and the formation energies by a mean 0.05 eV (4% of their mean size) and at most 0.20 eV, in 9 cases.", "With three times the starts, on the same potential, 1 of 119 states and 1 of 15 tops were new or over 0.05 eV lower."], "sites": [{"site_under_the_outermost_atoms_Å": 0.0, "the_guest_lies": "beside or over the vacancy, rather than in it", "formation_energy_eV": {"rev-vdW-DF2": 2.37, "RPBE": 2.67, "BEEF-vdW": 2.52, "r²SCAN+rVV10": 2.52, "range": "0.30 eV, 12% of their mean size", "signs": "agree"}, "energy_over_that_at_4.8_Å_eV": {"rev-vdW-DF2": 0.0, "RPBE": 0.09, "BEEF-vdW": 0.08, "r²SCAN+rVV10": 0.17, "range": "0.17 eV, of values near zero", "signs": "too near zero to tell"}, "in_rev-vdW-DF2": {"move_off_the_site_Å": 1.53, "height_over_the_clean_face's_outermost_atoms_Å": -1.47, "nearest_neighbours_Å": {"Si": [1.88], "Sc": [2.17, 2.17]}, "bader_charge_e": -0.92, "largest_move_of_a_film_atom_Å": 0.23, "it_and_its_neighbours_Å": "F 0.00 0.00 -1.47; Si -1.80 0.00 -2.01; Sc 0.41 -1.80 -2.60; Sc 0.41 1.80 -2.60"}}, {"site_under_the_outermost_atoms_Å": 2.6, "the_guest_lies": "beside or over the vacancy, rather than in it", "formation_energy_eV": {"rev-vdW-DF2": 2.3, "RPBE": 2.49, "BEEF-vdW": 2.36, "r²SCAN+rVV10": 2.27, "range": "0.22 eV, 9% of their mean size", "signs": "agree"}, "energy_over_that_at_4.8_Å_eV": {"rev-vdW-DF2": -0.07, "RPBE": -0.09, "BEEF-vdW": -0.09, "r²SCAN+rVV10": -0.08, "range": "0.02 eV, of values near zero", "signs": "agree"}, "in_rev-vdW-DF2": {"move_off_the_site_Å": 2.14, "height_over_the_clean_face's_outermost_atoms_Å": -3.46, "nearest_neighbours_Å": {"Sc": [2.17, 2.18, 2.18], "Si": [2.53, 2.53]}, "bader_charge_e": -0.85, "largest_move_of_a_film_atom_Å": 0.26, "it_and_its_neighbours_Å": "F 0.00 0.00 -3.46; Sc 2.00 0.00 -2.62; Sc 0.00 1.75 -4.76; Sc 0.00 -1.75 -4.76; Si 0.00 1.94 -1.84; Si 0.00 -1.94 -1.84"}}, {"site_under_the_outermost_atoms_Å": 4.8, "the_guest_lies": "beside or over the vacancy, rather than in it", "formation_energy_eV": {"rev-vdW-DF2": 2.37, "RPBE": 2.58, "BEEF-vdW": 2.44, "r²SCAN+rVV10": 2.34, "range": "0.24 eV, 10% of their mean size", "signs": "agree"}, "in_rev-vdW-DF2": {"move_off_the_site_Å": 2.2, "height_over_the_clean_face's_outermost_atoms_Å": -3.87, "nearest_neighbours_Å": {"Sc": [2.16, 2.16, 2.17], "Si": [2.53, 2.53]}, "bader_charge_e": -0.85, "largest_move_of_a_film_atom_Å": 0.22, "it_and_its_neighbours_Å": "F 0.00 0.00 -3.87; Sc -0.03 1.76 -2.62; Sc -0.03 -1.76 -2.62; Sc 1.98 0.00 -4.77; Si -0.04 -1.92 -5.52; Si -0.04 1.92 -5.52"}}], "doubts": ["Some of these results are doubtful; see the notes after them."], "notes_on_the_results": {"doubts": ["The state at 0.0 Å may be a magnet, as its test with spin gave no usable energy.", "The state at 0.0 Å isn't the lowest that was found. A structure with the guest over 2.4 Å from the site lies 2.70 eV lower, in rev-vdW-DF2 on the structures' mesh, and such structures weren't sought for themselves."]}, "run_times": ["rev-vdW-DF2 single points on a crystal at several volumes in VASP, 2 runs (2 to 4 atoms): 442 to 665 s each on 16 vCPUs (AMD EPYC).", "RPBE single points on a crystal at several volumes in VASP, 2 runs (2 to 4 atoms): 56 to 237 s each on 16 vCPUs (AMD EPYC).", "BEEF-vdW single points on a crystal at several volumes in VASP, 2 runs (2 to 4 atoms): 589 to 801 s each on 16 vCPUs (AMD EPYC, Intel Xeon).", "r²SCAN+rVV10 single points on a crystal at several volumes in VASP, 2 runs (2 to 4 atoms): 231 to 716 s each on 16 vCPUs (AMD EPYC, Intel Xeon).", "a search with the learned potential PET-MAD, 4 runs (48 atoms): 39 to 70 s each on 16 vCPUs (AMD EPYC, Intel Xeon).", "rev-vdW-DF2 relaxation of a slab in VASP, with the learned potential PET-MAD choosing the steps, 8 runs (48 atoms): 414 to 656 s each on 16 vCPUs (AMD EPYC, Intel Xeon).", "rev-vdW-DF2 single point on a slab in VASP, with Bader's charges by critic2, 4 runs (48 atoms): 390 to 405 s each on 16 vCPUs (Intel Xeon).", "RPBE, BEEF-vdW and r²SCAN+rVV10 single points on a slab in VASP, 4 runs (48 atoms): 721 to 1,586 s each on 16 vCPUs (AMD EPYC).", "rev-vdW-DF2 test for spin in VASP, 4 runs (48 atoms): 1,075 to 5,548 s each on 16 vCPUs (AMD EPYC, Intel Xeon).", "rev-vdW-DF2 relaxation of a molecule, and its single points in four functionals, in VASP, 2 runs (2 atoms): 132 to 278 s each on 16 vCPUs (AMD EPYC, Intel Xeon)."]}